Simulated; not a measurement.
{"material": "amorphous SiO₂/largely crystalline HfO₂ with an oxide layer of 75% Tc and 25% Be", "family": "dipole layers between amorphous silica and largely crystalline hafnia", "design": {"dopant": "Be", "codopant": "Tc", "share": 75}, "added_cations_1e14_per_cm2": {"Be": 1.81, "Tc": 5.44}, "method": "Learned potentials made this structure. NEP89 quenched the two films, and PET-MAD relaxed them, and then, with every mass set to 25 u, melted the middle of the stack at 5000 K, held it at 3200 K for 4.5 ps, cooled it to 1400 K in 9 ps and then to 100 K, and relaxed it. r²SCAN at 500 eV (PAW, Γ point, dipole correction) then relaxed it for up to 12 steps, towards 0.12 eV/Å. Atoms tagged 0 stayed where the potentials put them, and those tagged 2 moved as one body. The undoped stacks' and crystalline oxides' values were calculated beforehand in the DFT code, with the same PAW files. A threshold shift is the vacuum step of a blank, which is the same stack with a layer of HfO₂, less this stack's. In trials with Tc alone, no chain of bonds joined the silica to the hafnia in 8 of 11 cells. The shift of such a cell is that of two separate faces with the oxide between them, and not of a bonded gate stack.", "check_against_measurements": "This method missed its check: for six elements, differences between mean shifts were 0.32 V off, where 0.25 was allowed and predicting no change gives 0.44. That supports a large change's direction, and not its size. The other quantities are unchecked. No measured shift was compared for Be. No measured shift was compared for Tc.", "limits": "There is no silicon channel, gate metal or fixed charge, and the layer was put at the interface by hand. The potentials have no explicit long-range electrostatics. PET-MAD's energies favour large dipoles more than r²SCAN's do, so it probably exaggerates differences between layers. The slab's free faces can set its gap. The melt's height is fixed by an assumed volume for each oxide, which the added thickness mostly repeats.", "note": "This is one small glass. Its step scatters from glass to glass by 0.6 to 1.2 V, depending on the layer, so only the mean of many is a prediction. A state's shares are as the DFT code divides it among the atoms, and another division would give other shares.", "zero_of_the_shifts": "The blank only adds HfO₂ to HfO₂, which should shift nothing, yet its vacuum step lies 0.26 ± 0.05 V from that of the stack with no layer, for an unknown cause. So the zero of these shifts is unsure by about that much, and those from the blank were mostly more negative than the measured ones.", "r2SCAN": {"vacuum_step_hafnia_less_silica_eV": -1.317, "slab_gap_eV": 1.331, "highest_filled_state_shares": {"Si": 0.0, "O": 0.94, "Hf": 0.05, "Tc": 0.0, "Be": 0.0}, "lowest_empty_state_shares": {"Si": 0.0, "O": 0.46, "Hf": 0.03, "Tc": 0.51, "Be": 0.0}, "threshold_shift_V": -0.536, "largest_force_left_eV_per_angstrom": 0.441, "dopants": {"Be": {"effective_coordination_number": 3.19, "oxygen_bond_angstrom": 1.581, "share_of_its_oxygens_on_Si": 0.0, "share_of_its_oxygens_on_Hf": 0.29}, "Tc": {"effective_coordination_number": 3.99, "oxygen_bond_angstrom": 1.735, "share_of_its_oxygens_on_Si": 0.0, "share_of_its_oxygens_on_Hf": 0.38}}, "Si_O_Si_bridges": 48, "oxygens_on_one_Si": 0, "O_O_bonds": 0}, "structure_from_the_learned_potentials": {"cell_angstrom": [10.5, 10.5, 31.0], "elements": "Si Si Si O O O O O Si O O O O O O O O O Si O Si O O O Si O O O O O Si O Si O O Si Si O Si Si Si O O O Si O O O Si O O Si O Si Si O O O O O O O O Si O O O Si Si O Si Si Hf O O Hf Hf O Hf O O O O O O Hf O Hf O Hf Hf O O Hf Hf O O O O Hf O O Hf O O O O Hf Hf Hf O Hf O O O O O Hf O O O O O Hf O Hf Hf O Hf O O O Hf O Hf O O O O O Hf O O O Tc O O O Tc O Tc O O O O Be O O O O O Tc Tc O O O Tc O O O O Be O O O", "tags": "1010001100100101101101001010101101011000111101100110110100011001010110001221222122211212222212121222111211211122111121211121212211112222212111211111111111111111111111111111111", "positions_angstrom": [[4.956, 8.117, 11.28], [5.356, 6.507, 5.819], [5.488, 1.671, 9.172], [4.18, 5.397, 5.658], [1.628, 4.806, 5.586], [1.114, 8.47, 7.753], [4.578, 2.481, 10.244], [4.769, 3.942, 12.392], [8.049, 5.33, 6.031], [6.78, 2.412, 8.484], [0.075, 1.546, 12.419], [6.089, 2.103, 5.967], [2.906, 4.525, 7.882], [2.832, 2.113, 12.356], [0.042, 10.028, 5.954], [8.711, 3.153, 11.526], [1.981, 7.924, 15.517], [6.75, 5.894, 5.226], [2.942, 5.594, 9.098], [5.902, 9.229, 11.999], [1.043, 8.726, 6.161], [5.492, 7.952, 9.754], [2.514, 9.02, 5.602], [9.442, 9.755, 8.287], [0.353, 1.786, 9.437], [4.476, 9.098, 7.505], [3.392, 8.55, 11.133], [7.927, 3.803, 6.539], [1.823, 10.134, 12.4], [8.487, 1.21, 6.736], [9.678, 4.179, 10.709], [1.639, 1.247, 10.263], [0.017, 8.71, 8.911], [10.465, 5.103, 11.799], [3.513, 2.834, 5.945], [1.59, 1.162, 11.898], [9.128, 1.572, 11.615], [0.571, 7.324, 5.5], [4.574, 1.642, 6.318], [4.758, 7.742, 8.339], [4.366, 2.451, 11.865], [9.51, 1.129, 10.099], [6.122, 0.44, 10.036], [5.353, 1.295, 12.41], [0.358, 5.767, 5.94], [0.26, 3.362, 9.791], [0.877, 9.177, 10.184], [5.62, 6.753, 7.402], [9.351, 6.058, 8.465], [1.599, 5.846, 9.976], [8.856, 5.031, 9.611], [4.083, 9.208, 5.924], [4.994, 6.691, 12.091], [1.317, 5.96, 11.586], [9.804, 0.37, 7.158], [9.672, 7.402, 9.289], [4.896, 7.964, 5.2], [0.142, 5.61, 7.56], [4.504, 1.344, 7.923], [7.891, 0.627, 12.086], [4.086, 5.177, 10.17], [0.369, 1.413, 7.863], [4.37, 0.25, 5.501], [4.158, 5.318, 11.792], [9.456, 5.36, 5.204], [1.152, 7.492, 12.086], [3.315, 7.041, 8.506], [1.822, 8.824, 11.452], [6.349, 0.26, 11.649], [8.207, 6.273, 7.351], [3.06, 4.377, 6.259], [7.349, 2.369, 6.948], [4.593, 10.034, 21.708], [9.879, 5.129, 25.744], [6.382, 7.936, 25.799], [8.294, 9.749, 21.779], [1.133, 9.087, 25.368], [9.881, 10.379, 25.745], [8.13, 3.837, 25.373], [5.43, 1.91, 17.893], [1.131, 7.618, 23.978], [1.129, 5.093, 23.786], [2.88, 5.13, 25.74], [4.615, 8.592, 20.158], [10.054, 8.976, 21.838], [2.881, 1.254, 24.27], [9.195, 1.333, 15.194], [8.133, 9.086, 25.373], [6.378, 2.687, 25.8], [6.38, 1.25, 24.275], [1.13, 3.838, 25.368], [8.129, 2.366, 23.986], [6.292, 0.951, 22.189], [2.882, 6.504, 24.27], [8.149, 5.26, 21.604], [4.639, 10.343, 23.787], [6.578, 7.87, 18.696], [2.882, 7.94, 25.795], [4.636, 5.094, 23.788], [4.631, 3.837, 25.37], [2.899, 8.917, 22.032], [2.929, 0.976, 22.137], [1.181, 10.055, 21.58], [8.132, 7.616, 23.984], [0.178, 7.359, 17.31], [2.827, 3.07, 18.494], [8.13, 5.09, 23.79], [0.91, 5.758, 17.956], [2.852, 7.556, 20.416], [3.02, 2.141, 20.461], [4.634, 7.618, 23.982], [9.879, 1.251, 24.272], [4.786, 6.225, 20.229], [1.375, 2.094, 15.89], [1.56, 8.951, 19.949], [2.753, 3.736, 21.618], [8.13, 10.341, 23.79], [7.914, 4.553, 18.126], [6.38, 5.128, 25.747], [2.849, 6.248, 22.107], [4.63, 0.879, 20.189], [9.82, 4.627, 18.296], [1.129, 10.343, 23.786], [9.665, 1.97, 20.287], [9.884, 7.939, 25.796], [6.397, 2.062, 20.516], [4.635, 9.087, 25.37], [1.129, 2.366, 23.978], [1.062, 5.012, 21.685], [9.889, 3.793, 21.186], [9.826, 1.032, 22.093], [9.912, 6.141, 22.18], [6.382, 6.501, 24.274], [4.632, 2.368, 23.98], [9.88, 6.502, 24.271], [6.381, 10.377, 25.748], [2.882, 10.38, 25.738], [10.177, 1.391, 18.103], [2.879, 2.69, 25.794], [1.483, 5.912, 19.944], [4.765, 4.792, 21.647], [6.623, 3.697, 21.766], [9.881, 2.689, 25.797], [2.189, 0.356, 17.808], [8.128, 6.951, 15.122], [7.598, 3.179, 16.636], [7.93, 2.963, 19.447], [7.891, 5.88, 13.855], [4.416, 3.244, 17.689], [4.79, 3.368, 20.097], [3.424, 7.538, 16.431], [8.034, 7.595, 20.918], [3.798, 3.165, 16.056], [6.332, 6.197, 22.16], [6.994, 8.177, 14.999], [0.387, 8.129, 16.023], [8.082, 0.603, 20.282], [0.303, 9.854, 16.169], [2.946, 7.0, 18.064], [1.709, 4.793, 16.468], [7.653, 0.346, 17.229], [7.705, 1.497, 16.0], [0.826, 0.797, 16.948], [2.628, 5.395, 12.355], [5.387, 4.646, 17.785], [7.299, 5.602, 19.749], [6.29, 7.484, 20.277], [1.138, 1.351, 20.262], [9.727, 7.654, 14.964], [7.894, 6.079, 16.646], [4.324, 6.373, 15.621], [2.177, 3.472, 16.05], [6.342, 8.919, 21.658], [6.438, 1.224, 14.931], [4.372, 8.91, 16.556]]}, "structure_after_r2SCAN": {"cell_angstrom": [10.5, 10.5, 31.0], "elements": "Si Si Si O O O O O Si O O O O O O O O O Si O Si O O O Si O O O O O Si O Si O O Si Si O Si Si Si O O O Si O O O Si O O Si O Si Si O O O O O O O O Si O O O Si Si O Si Si Hf O O Hf Hf O Hf O O O O O O Hf O Hf O Hf Hf O O Hf Hf O O O O Hf O O Hf O O O O Hf Hf Hf O Hf O O O O O Hf O O O O O Hf O Hf Hf O Hf O O O Hf O Hf O O O O O Hf O O O Tc O O O Tc O Tc O O O O Be O O O O O Tc Tc O O O Tc O O O O Be O O O", "tags": "1010001100100101101101001010101101011000111101100110110100011001010110001221222122211212222212121222111211211122111121211121212211112222212111211111111111111111111111111111111", "positions_angstrom": [[4.954, 8.116, 11.276], [5.356, 6.507, 5.819], [5.489, 1.67, 9.171], [4.18, 5.397, 5.658], [1.628, 4.806, 5.586], [1.114, 8.47, 7.753], [4.571, 2.47, 10.246], [4.772, 3.939, 12.39], [8.049, 5.33, 6.031], [6.78, 2.412, 8.484], [0.082, 1.543, 12.404], [6.089, 2.103, 5.967], [2.906, 4.525, 7.882], [2.842, 2.098, 12.372], [0.042, 10.028, 5.954], [8.721, 3.137, 11.504], [2.15, 7.01, 15.163], [6.75, 5.894, 5.226], [2.946, 5.593, 9.097], [5.894, 9.231, 11.997], [1.043, 8.726, 6.161], [5.492, 7.952, 9.753], [2.514, 9.02, 5.602], [9.442, 9.755, 8.287], [0.37, 1.786, 9.434], [4.476, 9.098, 7.505], [3.39, 8.55, 11.128], [7.927, 3.803, 6.539], [1.82, 10.124, 12.398], [8.487, 1.21, 6.736], [9.684, 4.174, 10.699], [1.656, 1.248, 10.262], [0.017, 8.71, 8.911], [10.47, 5.093, 11.794], [3.513, 2.834, 5.945], [1.597, 1.153, 11.894], [9.137, 1.56, 11.595], [0.571, 7.324, 5.5], [4.574, 1.642, 6.318], [4.758, 7.742, 8.339], [4.374, 2.449, 11.866], [9.532, 1.116, 10.088], [6.118, 0.443, 10.044], [5.378, 1.312, 12.423], [0.358, 5.767, 5.94], [0.274, 3.36, 9.789], [0.877, 9.179, 10.183], [5.62, 6.753, 7.402], [9.351, 6.058, 8.465], [1.601, 5.848, 9.973], [8.86, 5.026, 9.607], [4.083, 9.208, 5.924], [4.988, 6.692, 12.088], [1.321, 5.954, 11.581], [9.804, 0.37, 7.158], [9.674, 7.401, 9.288], [4.896, 7.964, 5.2], [0.142, 5.61, 7.56], [4.504, 1.344, 7.923], [7.902, 0.619, 12.066], [4.089, 5.171, 10.166], [0.369, 1.413, 7.863], [4.37, 0.25, 5.501], [4.163, 5.314, 11.786], [9.456, 5.36, 5.204], [1.155, 7.488, 12.084], [3.315, 7.041, 8.506], [1.823, 8.817, 11.442], [6.352, 0.259, 11.654], [8.207, 6.273, 7.351], [3.06, 4.377, 6.259], [7.349, 2.369, 6.948], [4.823, 8.886, 21.281], [10.106, 3.924, 25.297], [6.609, 6.731, 25.353], [8.473, 8.692, 21.284], [1.36, 7.882, 24.922], [10.108, 9.174, 25.298], [8.357, 2.632, 24.926], [5.489, 0.85, 17.4], [1.358, 6.412, 23.531], [1.356, 3.888, 23.339], [3.107, 3.925, 25.293], [4.888, 7.515, 19.697], [10.218, 7.855, 21.385], [3.108, 0.049, 23.823], [9.379, 0.307, 14.95], [8.36, 7.881, 24.926], [6.605, 1.482, 25.354], [6.607, 0.045, 23.828], [1.357, 2.632, 24.921], [8.355, 1.161, 23.54], [6.566, -0.247, 21.734], [3.109, 5.299, 23.823], [8.349, 3.76, 21.166], [4.866, 9.138, 23.34], [6.523, 6.582, 18.143], [3.109, 6.735, 25.348], [4.863, 3.889, 23.341], [4.858, 2.632, 24.923], [3.137, 7.738, 21.598], [3.152, -0.197, 21.677], [1.392, 8.871, 21.127], [8.358, 6.412, 23.537], [0.312, 6.465, 16.967], [3.01, 2.155, 18.142], [8.357, 3.885, 23.343], [1.065, 4.843, 17.56], [3.125, 6.42, 19.984], [3.227, 0.993, 20.011], [4.86, 6.413, 23.535], [10.106, 0.046, 23.826], [4.978, 5.116, 19.818], [1.5, 1.229, 15.401], [1.821, 7.815, 19.502], [2.97, 2.583, 21.149], [8.357, 9.136, 23.343], [8.108, 3.584, 17.761], [6.607, 3.922, 25.3], [3.101, 5.07, 21.676], [4.875, -0.231, 19.776], [9.998, 3.678, 17.916], [1.356, 9.138, 23.339], [9.928, 0.829, 19.842], [10.111, 6.734, 25.349], [6.613, 0.944, 20.123], [4.862, 7.882, 24.924], [1.356, 1.161, 23.532], [1.28, 3.908, 21.249], [10.292, 2.55, 20.801], [10.008, -0.134, 21.627], [10.036, 4.904, 21.694], [6.609, 5.296, 23.827], [4.858, 1.163, 23.534], [10.107, 5.297, 23.825], [6.608, 9.172, 25.302], [3.109, 9.175, 25.292], [10.346, 0.486, 17.66], [3.106, 1.485, 25.347], [1.706, 4.859, 19.526], [4.922, 3.69, 21.196], [6.703, 2.479, 21.48], [10.108, 1.484, 25.35], [2.346, -0.448, 17.35], [8.253, 6.116, 14.821], [7.797, 2.002, 16.525], [8.2, 2.121, 19.349], [7.8, 5.322, 13.429], [4.594, 2.271, 17.314], [5.032, 2.265, 19.618], [3.614, 6.707, 16.065], [8.231, 6.93, 19.968], [3.923, 2.331, 15.696], [6.679, 5.055, 21.665], [7.23, 7.413, 15.048], [0.548, 7.206, 15.676], [8.268, -0.417, 19.768], [0.529, 8.932, 15.733], [3.156, 6.033, 17.65], [1.826, 3.895, 16.05], [7.831, -0.836, 16.93], [7.883, 0.378, 15.771], [0.982, -0.078, 16.464], [2.632, 5.385, 12.344], [5.682, 3.598, 17.418], [7.597, 4.601, 19.438], [6.55, 6.427, 19.803], [1.37, 0.159, 19.806], [9.882, 6.719, 14.603], [8.108, 4.989, 16.195], [4.601, 5.646, 15.218], [2.325, 2.602, 15.586], [6.548, 7.715, 21.367], [6.616, 0.166, 14.693], [4.436, 8.146, 16.277]]}, "run_times": ["melt and quench of 2 cells with the learned potential PET-MAD, 64 runs (175 atoms): 2,237 to 7,540 s each on 4 vCPUs (AMD EPYC, Intel Xeon).", "r²SCAN relaxation, 126 runs (175 atoms): 213 to 1,659 s each on 16 vCPUs (AMD EPYC, Intel Xeon).", "HSE06 single point, 3 runs (175 atoms): 982 to 1,616 s each on 16 vCPUs (AMD EPYC, Intel Xeon)."]}